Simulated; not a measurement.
{"formula": "CaLaAg2", "space_group": "Fm-3m", "property": "optical response and colour of a metal", "method": {"name": "r²SCAN", "program": "dft", "known_error": "In our tests on 21 metals, its reflectance near 633 nm missed the measured one by 4 percentage points in the median, but by 19 to 28 in copper, TiN and AuAl₂, and in an earlier test by 38 in VN."}, "notes": ["The spectrum is that of independent particles, without local fields or spin–orbit coupling. The free electrons' damping isn't calculated, but taken as 0.1 eV. The transitions between bands are smeared by 0.1 eV, and their lifetimes, which would smooth peaks and dips, are left out.", "A reflectance is a flat surface's at normal incidence, and the colour is that of its mirror reflection in daylight. They and ε are means over polarisations. The film is free-standing and has that mean ε, and the sunlight is AM1.5G. The sphere is far smaller than the wavelength, and a value for a range is a mean over photon energy. The dip is the lowest clear local minimum from 390 to 750 nm, and its place is only rough.", "r²SCAN puts the filled d bands of Ag too high, so any transitions from them begin too low, in a true metal by some tenths of an eV. r²SCAN misplaces the f levels of La, so the transitions from or to them are unreliable.", "The lowest plasmon is taken as the first energy at which ε₁ rises through zero with an ε₂ under 2, or under 5 if that zero is sharp. The strongest peak of energy loss can lie far higher. Over 8 eV ε₁ often grazes zero, so the plasmon can be many eV wide, and another zero could have counted. Its energy hasn't been tested against measurement."], "values": {"unscreened_plasma_energy_of_free_electrons_eV": 4.37, "lowest_plasmon_eV": 10.4, "interband_onset_eV": null, "reflectance_percent": {"450 nm": 45, "550 nm": 42, "633 nm": 37, "650 nm": 40}, "permittivity_at_633_nm": {"ε1": -0.11, "ε2": 7.2}, "dip_in_reflectance": {"wavelength_nm": 630, "reflectance_percent": 37}, "interband_ε2": {"0.5 eV": 58, "0.75 eV": 44, "1 eV": 19, "1.25 eV": 11, "1.5 eV": 8.1, "2 eV": 7.7, "3 eV": 6.2, "5 eV": 7.1}, "plasmonic_quality_−ε1/ε2_at_633_nm": 0.02, "colour_CIELAB": {"L*": 71, "a*": -2, "b*": -4, "C*": 4}, "sunlight_absorbed_by_an_opaque_piece_percent": 42, "daylight_through_a_10_nm_film_percent": 43, "absorption_of_a_small_sphere_in_water_um2_per_um3": {"400 to 700 nm": 31, "700 to 1350 nm": 10}, "mean_interband_ε2_from_800_to_2500_nm": 27}, "structure": {"cell": {"a": 7.497}, "sites": [["Ca", "4a", 0, 0, 0], ["La", "4b", 0.5, 0.5, 0.5], ["Ag", "8c", 0.25, 0.25, 0.25]], "relaxed_in": "r²SCAN", "starting_structure": "a calculated one from the Materials Project"}, "ground_state": {"method": "r²SCAN", "program": "dft", "energy_above_hull_meV_per_atom": 0, "magnetic_order": "none"}, "notes_on_the_results": {"notes": ["The mean ε₁ first rises through zero at 1.97 eV, but with an ε₂ of 7.3 that is too damped to count as a plasmon. The lowest zero that is sharp, or has little loss, is the plasmon at 10.40 eV.", "Up to 8 eV, the mean ε₂ of the transitions between bands has local peaks of 9.8 at 2.4 eV and 8.1 at 4.7 eV. It is already over 1 at 0.3 eV, the lowest energy that is looked at, so no onset is given. A clear window, in which it stays under 1 just above the plasmon, is looked for only where the plasmon lies under 5 eV.", "Between 0.5 and 5 eV, a small sphere of it in water absorbs with its most prominent peak at 3.48 eV, where its cross-section for each volume is 53 μm² per μm³ and ε is −0.28 + 4.8i. By 5 eV that cross-section has risen further, to 68. The sphere's plasmon needs ε₁ near −3.5 and a small ε₂."]}, "run_times": {"this_property": ["r²SCAN single point with independent-particle optics (4 atoms, 8×8×8 k-mesh, 47 empty bands): 1.9 min on 4 vCPUs (AMD EPYC)."]}}